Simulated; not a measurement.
{"formula": "UReB4", "space_group": "Pbam", "property": "orbital make-up of the electronic states", "method": {"name": "r²SCAN, with Löwdin's projections of the states", "program": "our DFT code", "known_error": "In our tests on 61 crystals, our DFT code and VASP agreed within 0.05 eV on a centre and 1 point on a share nine times in ten, but another choice of orbitals often changes a share by 10 to 60% of itself, and typically moves a centre by 0.1 eV, or by 0.3 for an early metal's d and 0.7 for a metal's p."}, "notes": ["Our DFT code projects the states on free atoms' orbitals, made orthogonal by Löwdin's method, and our own script averages over energy, so counts and shares are approximate.", "A shell's centre is the mean energy of the middle 80% of its filled states, over all its element's atoms, and its marks are the means around their 10% and 90% points. Its count includes its share of the bonds, so a formally empty shell has one too.", "Energies are from the Fermi level, and states are counted down to −12 eV, or −17 for U 6d and B 2p. A shell may have gaps between its marks, so its centre is a mean and needn't be a level. Weight in a distant band can pull a mark far out, and the centre too.", "In reality the 5f states of U are much changed by spin–orbit coupling and by correlation, which are left out, so their figures are only a rough guide.", "Densities of states are of both spins, and are converged to about 5%, except beside narrow peaks and in dips. Those at the Fermi level are averaged over about 0.1 eV, so beside a steep edge they take in its tail.", "The rest of the states lies in shells that aren't named, such as most elements' outer s, or in no orbital, as between the atoms. Most metals' empty p shells aren't projected on, so their neighbours' counts and shares take in part of that weight.", "The d shell of U is wide enough to take in part of the neighbours' states, so its weight in the filled states and at the Fermi level can be too high.", "These states are calculated without spin–orbit coupling, which would split Re 5d.", "The remaining notes are on the crystal's structure and ground state.", "A partly filled 5f shell has several states in r²SCAN, and a calculation can end in one that is up to 0.1 eV per atom above the lowest, with another gap and another ranking of the magnetic orders. In our tests, r²SCAN's volumes for metals with moments on uranium ran from 4% too small to 7% too large.", "DFT can miss strong correlation in the 5f bands of uranium, so the real states at the Fermi level may be quite different.", "r²SCAN can give a metal moments that are too large, or that the real one lacks, and can choose the wrong order."], "caution": "The crystal's structure or ground state is in some doubt; see the notes after the results.", "structure": {"cell": {"a": 5.935, "b": 11.52, "c": 3.623}, "sites": [["U", "4g", 0.126, 0.1494, 0], ["Re", "4g", 0.1381, 0.4062, 0], ["B", "4h", 0.027, 0.6916, 0.5], ["B", "4h", 0.1147, 0.5465, 0.5], ["B", "4h", 0.1334, 0.9672, 0.5], ["B", "4h", 0.2123, 0.8119, 0.5]], "relaxed_in": "r²SCAN", "starting_structure": "a calculated one from the Materials Project"}, "values": {"filled_shells": {"U 6d": {"electrons_per_atom": 2.7, "centre_eV": -4.68, "lower_mark_eV": -10.4, "upper_mark_eV": -1.3}, "U 5f": {"electrons_per_atom": 2.8, "centre_eV": -1.22, "lower_mark_eV": -4.1, "upper_mark_eV": -0.2}, "Re 5d": {"electrons_per_atom": 5.6, "centre_eV": -3.56, "lower_mark_eV": -7.7, "upper_mark_eV": -0.9}, "B 2p": {"electrons_per_atom": 2.4, "centre_eV": -5.04, "lower_mark_eV": -9.9, "upper_mark_eV": -2.2}}, "states_at_the_fermi_level_per_eV_per_atom": 0.37, "mean_states_per_eV_per_atom_in_ranges_from_the_fermi_level": {"−1.5 to 0 eV": 0.44, "−0.3 to 0 eV": 0.31, "0 to 0.3 eV": 0.47, "0 to 1.5 eV": 0.92}, "shares_at_the_fermi_level_percent": {"U 5f": 68, "Re 5d": 13, "B 2p": 10, "U 6d": 7, "the rest": 2}, "states_at_the_fermi_level_per_eV_per_atom_of_its_element": {"U 6d": 0.16, "U 5f": 1.5, "Re 5d": 0.29, "B 2p": 0.056}}, "ground_state": {"method": "r²SCAN", "program": "our DFT code", "energy_above_hull_meV_per_atom": 0, "magnetic_order": "antiferromagnetic"}, "notes_on_the_results": {"notes": ["Within 1.5 eV of the Fermi level the density of states, per eV and atom and averaged over about 0.1 eV, is highest (1.37) at +1.00 eV. Within 1.5 eV of the Fermi level it is lowest (0.24) at the lower end of that range.", "The remaining notes are on the crystal's structure and ground state.", "The ground state's moments on uranium are the spins alone, without the orbital moments that spin–orbit coupling brings. The real moments on uranium, and their order, may be quite different, and in many such metals they vanish."]}, "run_times": {"this_property": ["Our DFT code, r²SCAN single point with density of states (48 atoms, 90 k-points, 594-point k-mesh for the density of states, spin-polarised): 4.1 min on 16 vCPUs (AMD EPYC)."]}}